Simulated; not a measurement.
{"formula": "NiRu2Ir2", "space_group": "C2/c", "property": "Mössbauer parameters", "of": {"nucleus": "193Ir"}, "method": {"name": "r²SCAN", "program": "dft", "known_error": "These runs use the DFT code's usual PAW data, as the ground state did."}, "notes": ["The hyperfine field rests on the calculated magnetic order, leaves out its orbital and dipolar parts, which can be as large, and isn't given as a value. It has hardly been tested at this nucleus, and may be several times off.", "Spin–orbit coupling is left out, which can move the gradients at and beside Ir. In our tests it moved some heavy elements' by next to nothing, and Bi's in Bi₂Se₃ by over half.", "The gradients are those of the magnetic state, whose order, uneven filling of the orbitals or slight distortion can give a site a gradient or an asymmetry that the structure's symmetry forbids."], "caution": "The crystal's structure or ground state is in some doubt; see the notes after the results.", "values": {"sites": {"Ir": {"isomer_shift_mm_per_s": 0.78, "quadrupole_splitting_mm_per_s": -0.36, "Vzz_1e21_V_per_m2": -2.19, "asymmetry": 0.7, "Vzz_axis": "towards a neighbouring Ru", "contact_hyperfine_field_T": null}}}, "structure": {"cell": {"a": 9.012, "b": 4.641, "c": 6.806, "beta": 111.11}, "sites": [["Ni", "4e", 0, 0.1659, 0.25], ["Ru", "8f", 0.1021, 0.3325, 0.9494], ["Ir", "8f", 0.1961, 0.165, 0.6449]], "relaxed_in": "r²SCAN", "starting_structure": "a calculated one from the Alexandria database"}, "ground_state": {"method": "r²SCAN", "program": "dft", "energy_above_hull_meV_per_atom": 62, "magnetic_order": "ferromagnetic"}, "notes_on_the_results": {"notes": ["The parameters are for atoms at rest. Velocities are for the γ ray of 73 keV. The splitting has the sign of eQVzz, for the ground level's tabulated quadrupole moment Q of +751 mb (Stone, IAEA, INDC(NDS)-0833, 2021).", "At Ir the calculation gives a contact hyperfine field of −10.9 T, counted as positive along the crystal's net spin moment.", "By Löwdin's projections in the DFT code, Ir's d orbitals hold 7.85 electrons, and dxy + dx²−y² − (dxz + dyz)/2 − dz² is −0.06, with z along the axis of Vzz. These counts move charge from anions to cations, so they compare only between sites with like neighbours, and to about 0.03 electron. A positive imbalance makes Vzz more positive, but uneven p orbitals, which aren't counted, often outweigh it.", "The isomer shift is against Ir metal, from the density at the nucleus by a straight line that is fitted to the measured shifts of 7 sites. So few sites make the known error itself unsure, and five of them are complex ions, which we calculated in salts of our own choice.", "The remaining notes are on the crystal's structure and ground state.", "DFT often gives a metal weak moments that the real one lacks, so this one's may not be real."]}, "run_times": {"this_property": ["r²SCAN single point with electric field gradients (10 atoms, 3,200 k-points, spin-polarised): 7.4 min on 16 vCPUs (Intel Xeon).", "r²SCAN single point with electric field gradients on a coarser k-mesh as a check (10 atoms, 1,568 k-points, spin-polarised): 3.1 min on 16 vCPUs (Intel Xeon).", "r²SCAN single point (10 atoms, 720 k-points, spin-polarised): 58 s on 16 vCPUs (AMD EPYC).", "Together these used 3.1 vCPU-hours."]}}